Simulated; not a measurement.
{"property": "hyperfine couplings of a paramagnetic defect, as ESR and ENDOR would see them", "host": "wurtzite ZnO", "formula": "ZnO", "defect": "Li on a site of Zn next to a vacancy of Zn", "symbol": "Li_Zn–v_Zn", "charge": -1, "spin_S": "1", "method": "Every coupling is calculated by DFT, and not measured, in the plane-wave PAW program VASP 6.6.1 (a patched build), with the tensors as in Szász, Hornos, Marsman and Gali (Phys. Rev. B 88, 075202). Each is under its method's name: the screened hybrid HSE06; DD-PBE0, an unscreened hybrid with a share of 1/ε∞ = 0.229 of exact exchange (with ε∞ from r²SCAN in our DFT code); the meta-GGA r²SCAN; or the GGA PBEsol. With less exact exchange a trapped carrier tends to spread further. The cell has 140 sites, on r²SCAN's lattice from our DFT code, with the Γ point alone, a cutoff of 435 eV and the PAW files Li_sv_GW, O and Zn_GW. The starting structure and the spin came from an earlier search over sites, shapes and spins, in r²SCAN and HSE06 in our DFT code. HSE06 relaxed it at that spin, aiming at forces under 0.05 eV/Å. Each method was then made self-consistent at that one structure and spin, from HSE06's orbitals. To show the one k-point's error, which is probably smaller in the hybrids, PBEsol was also run on a 2×2×2 Monkhorst–Pack mesh. The contact term includes VASP's perturbative term for the core's polarisation at O, which VASP finds with a GGA's potential in every method. It leaves out the frozen core's polarisation at Zn. No zero-field splitting is given, since this method can't give one for spins on heavier atoms or on separate anions. The calculation is scalar-relativistic, with no spin–orbit coupling, and so has no g shift and no orbital term. It has no vibrations either. Nuclear spins, moments and abundances are from EasySpin's table, after Stone (IAEA INDC(NDS)-0658 and 0650). For Zn the quadrupole moment is from Stone's later table (INDC(NDS)-0833).", "lab_check": "For nuclei other than transition-metal guests' own, the method passed its check against 73 measured couplings of 45 centres: HSE06's median error in a coupling's size was 7%, with 65 within 30%. DD-PBE0's was 7%, r²SCAN's 10% and PBEsol's 19%. HSE06's median error in 16 measured quadrupole couplings' sizes was 8%, and 58 of 71 centres had the point group of their source's model. Signs weren't checked, and many of the measured values were read from abstracts or from others' tables. Another 8 measured centres have no finished calculation.", "known_error": "In tests in HSE06 on a few centres, the largest coupling of the atom with the most spin changed by up to 7% in a cell twice as large (5 centres, in SiC, AlN, Si₃N₄ and HfO₂), by up to 3% with a higher cutoff and finer grids (9 centres), and by under 1% when relaxed further (10). In the first two of those tests, weaker couplings changed by up to 11% and 6%. All of those were at the Γ point. For five more centres in smaller cells of InGaZnO₄, In₂O₃ and ZnO, three of them at a mean-value point, the higher cutoff and finer grids changed none by over 4%. In narrower gaps the spin reaches further, and the errors are larger: for Se⁺ in Si, in PBEsol, 512 sites on a mesh changed the nearest Si's coupling by about 20%, and a weaker one by over a factor of two. Each PAW file was tested on a few small radicals or free ions, against all-electron X2C in PySCF in the same functional, with the coupling's operator by our own code. Each isotope below has VASP's error in a for the worst test with s-like spin, and for the worst with pure p or d spin, whose a comes from polarisation alone, where there was such a test. Those errors are percentages of the all-electron HSE06 value, and a positive one lies on the side away from zero. With p or d spin, much of r²SCAN's and PBEsol's difference from HSE06 in a is this error in the core's treatment, so b and the atoms' spins compare the functionals more fairly. The field gradients weren't tested in that way. Quadrupole couplings of B, Zn, Ga, Ge and In may be somewhat off. Searching 61 defects again, with three times the random moves, found a lower state at 7 of their 183 stable charges (4%).", "definitions": "Couplings are for H = S·A·I, with the state's whole spin S, and include the sign of the isotope's magnetic moment. The isotropic part a is the contact term. The axial part b is half of the dipolar principal value of largest size, so an axial tensor has a + 2b along its axis and a − b across it. At g = 2, 28.0 MHz splits a line by 1 mT. Vzz is the electric field gradient's principal value of largest size, and η is |Vxx − Vyy|/|Vzz|. In the methods other than HSE06, b and Vzz are from the principal values whose axes lie nearest to HSE06's. An atom's spin is the net spin, in electrons, of all the space that is nearer to it than to any other atom, so a vacancy's is shared among its neighbours. The parts by angular momentum are those within its PAW sphere, which misses much of a diffuse orbital and can take in some of a neighbour's. Places are in Å from the defect's middle. They and the axes are in the Cartesian frame of the primitive cell below. A small v is a vacancy.", "notes": ["The quadrupole coupling of Li may be somewhat too large. "], "structure_in_HSE06": {"in_words": "One Li lies on a 4-fold site of Zn, with 4 O at 1.92 to 1.99 Å. A 4-fold site of Zn is empty, 3.32 Å from the Li.", "atoms_as_element_x_y_z_spin": ["Li -1.66 0.04 0.04 0.00", "O -1.59 -0.03 1.96 0.00", "O -1.59 1.83 -0.66 0.00", "O -3.17 -0.97 -0.66 0.03", "O -0.22 -1.08 -0.75 0.91", "O 3.35 -1.01 -0.72 0.03", "O 1.65 -0.02 2.11 0.02", "O 1.66 2.08 -0.75 0.86"]}, "spin_on_all_atoms_by_element": {"HSE06": {"Li": 0.0, "O": 1.98, "Zn": 0.03}, "DD-PBE0": {"Li": 0.0, "O": 1.97, "Zn": 0.03}, "r²SCAN": {"Li": 0.0, "O": 1.88, "Zn": 0.12}, "PBEsol": {"Li": 0.0, "O": 1.78, "Zn": 0.22}, "PBEsol on the mesh": {"Li": 0.0, "O": 1.79, "Zn": 0.21}}, "isotopes": {"⁷Li": {"I": "3/2", "γ/2π_MHz/T": 16.548, "Q_barn": -0.04, "natural_abundance_percent": 92.41, "tests_on_radicals": {"with s-like spin": {"all_electron_a_in_HSE06_MHz": 385, "VASP's_error_percent": {"HSE06": -5, "r²SCAN": -7, "PBEsol": -4}}}}, "¹⁷O": {"I": "5/2", "γ/2π_MHz/T": -5.774, "Q_barn": -0.0256, "natural_abundance_percent": 0.038, "tests_on_radicals": {"with s-like spin": {"all_electron_a_in_HSE06_MHz": -275, "VASP's_error_percent": {"HSE06": 3, "r²SCAN": 15, "PBEsol": 6}}, "with pure p spin": {"all_electron_a_in_HSE06_MHz": -58.8, "VASP's_error_percent": {"HSE06": 5, "r²SCAN": 69, "PBEsol": 19}}, "VASP's_error_in_b_in_HSE06_percent": 2}}, "⁶⁷Zn": {"I": "5/2", "γ/2π_MHz/T": 2.669, "Q_barn": 0.122, "natural_abundance_percent": 4.1, "tests_on_radicals": {"with s-like spin": {"all_electron_a_in_HSE06_MHz": 577, "VASP's_error_percent": {"HSE06": -2, "r²SCAN": -1, "PBEsol": 0}}, "VASP's_error_in_b_in_HSE06_percent": 3}}}, "about_the_shells": "No symmetry was imposed on the runs. The approximate point group has those of the crystal's operations that keep the nearby atoms within 0.07 Å (0.2 Å in a flexible network, if its bonds match), and the main spins and their couplings within 15%, in HSE06 or on a mesh if one was run. Spins and tensors are averaged over it, since the supercell and its k-point often have less symmetry than the defect. Where they split like nuclei by more than that, the group found is too low. A shell is the nuclei of one element that lie about as far from the defect's middle and whose principal values match within about 5% of the largest, by symmetry or by chance. Its values are their mean, and its place, neighbours and axis are those of one of them. Only the defect's own atoms, those with the most spin and the most strongly coupled are given, and none that lies nearly as close to the defect's image in the next cell. The values are for one frozen structure, whose spin can be gathered on fewer atoms than ESR finds. A real centre that hops or tunnels between like distortions shows their average, and one on another of the host's sites may differ.", "approximate_point_group": "C1", "shells": [{"nucleus": "⁷Li", "count": 1, "role": "the defect's own", "place_Å": "-1.66 0.04 0.04", "from_the_nearest_atom_with_the_most_spin_Å": 1.99, "neighbours": "4 O at 1.92 to 1.99 Å", "spin_on_each_atom": {"HSE06": -0.002, "DD-PBE0": -0.002, "r²SCAN": -0.004, "PBEsol": -0.002, "PBEsol on the mesh": -0.002}, "spin_in_its_sphere_in_HSE06": {"p": -0.001}, "isotropic_a_MHz": {"HSE06": -1.47, "DD-PBE0": -1.48, "PBEsol": -1.36, "PBEsol on the mesh": -1.44}, "axial_b_MHz": {"HSE06": 1.45, "DD-PBE0": 1.44, "r²SCAN": 1.25, "PBEsol": 0.92, "PBEsol on the mesh": 0.95}, "principal_values_in_HSE06_MHz": [-3.33, -2.51, 1.44], "axis_of_b_in_HSE06": "0.71 -0.56 -0.42", "quadrupole_coupling_eQVzz/h_MHz": {"HSE06": -0.14, "DD-PBE0": -0.14, "r²SCAN": -0.12, "PBEsol": -0.08, "PBEsol on the mesh": -0.08}}, {"nucleus": "¹⁷O", "count": 1, "role": "the one with the most spin in HSE06", "place_Å": "-0.22 -1.08 -0.75", "neighbours": "2 Zn at 1.97 Å and 1 Li at 1.99 Å", "spin_on_each_atom": {"HSE06": 0.914, "DD-PBE0": 0.906, "r²SCAN": 0.798, "PBEsol": 0.592, "PBEsol on the mesh": 0.62}, "spin_in_its_sphere_in_HSE06": {"s": 0.013, "p": 0.714}, "isotropic_a_MHz": {"HSE06": -25.9, "DD-PBE0": -25.1, "r²SCAN": -48.7, "PBEsol": -11.0, "PBEsol on the mesh": -11.7}, "core's_part_of_a_in_HSE06_MHz": 56.8, "axial_b_MHz": {"HSE06": -66.2, "DD-PBE0": -65.8, "r²SCAN": -58.4, "PBEsol": -40.5, "PBEsol on the mesh": -43.3}, "principal_values_in_HSE06_MHz": [-158, 40.8, 39.7], "axis_of_b_in_HSE06": "0.87 0.39 0.29", "quadrupole_coupling_eQVzz/h_MHz": {"HSE06": -14.7, "DD-PBE0": -14.5, "r²SCAN": -12.2, "PBEsol": -6.93, "PBEsol on the mesh": -7.74}, "η_in_HSE06": 0.24}, {"nucleus": "¹⁷O", "count": 1, "place_Å": "1.66 2.08 -0.75", "from_the_nearest_atom_with_the_most_spin_Å": 3.68, "neighbours": "3 Zn at 2.00 to 2.02 Å", "spin_on_each_atom": {"HSE06": 0.857, "DD-PBE0": 0.841, "r²SCAN": 0.538, "PBEsol": 0.402, "PBEsol on the mesh": 0.431}, "spin_in_its_sphere_in_HSE06": {"s": 0.013, "p": 0.679}, "isotropic_a_MHz": {"HSE06": -27.6, "DD-PBE0": -26.2, "r²SCAN": -33.1, "PBEsol": -8.54, "PBEsol on the mesh": -9.17}, "core's_part_of_a_in_HSE06_MHz": 54.4, "axial_b_MHz": {"HSE06": -63.1, "DD-PBE0": -62.2, "r²SCAN": -40.0, "PBEsol": -27.9, "PBEsol on the mesh": -30.3}, "principal_values_in_HSE06_MHz": [-154, 35.6, 35.5], "axis_of_b_in_HSE06": "-0.03 0.95 -0.32", "quadrupole_coupling_eQVzz/h_MHz": {"HSE06": -13.3, "DD-PBE0": -12.9, "r²SCAN": -6.26, "PBEsol": -2.76, "PBEsol on the mesh": -3.34}, "η_in_HSE06": 0.01}, {"nucleus": "⁶⁷Zn", "count": 1, "place_Å": "0.05 -2.88 0.00", "from_the_nearest_atom_with_the_most_spin_Å": 1.97, "neighbours": "4 O at 1.95 to 1.97 Å", "spin_on_each_atom": {"HSE06": 0.004, "DD-PBE0": 0.005, "r²SCAN": 0.011, "PBEsol": 0.017, "PBEsol on the mesh": 0.017}, "spin_in_its_sphere_in_HSE06": {"s": -0.005, "p": -0.007, "d": 0.016}, "isotropic_a_MHz": {"HSE06": -10.3, "DD-PBE0": -10.3, "r²SCAN": -11.9, "PBEsol": -10.8, "PBEsol on the mesh": -10.6}, "axial_b_MHz": {"HSE06": -0.87, "DD-PBE0": -0.91, "r²SCAN": -1.2, "PBEsol": -1.24, "PBEsol on the mesh": -1.31}, "principal_values_in_HSE06_MHz": [-12.1, -9.68, -9.24], "axis_of_b_in_HSE06": "-0.40 0.21 0.89", "quadrupole_coupling_eQVzz/h_MHz": {"HSE06": 8.95, "DD-PBE0": 9.0, "r²SCAN": 8.96, "PBEsol": 8.56, "PBEsol on the mesh": 8.79}, "η_in_HSE06": 0.35}, {"nucleus": "⁶⁷Zn", "count": 1, "place_Å": "0.05 -0.96 -2.70", "from_the_nearest_atom_with_the_most_spin_Å": 1.97, "neighbours": "4 O at 1.95 to 1.97 Å", "spin_on_each_atom": {"HSE06": 0.007, "DD-PBE0": 0.008, "r²SCAN": 0.015, "PBEsol": 0.021, "PBEsol on the mesh": 0.022}, "spin_in_its_sphere_in_HSE06": {"s": -0.005, "p": -0.007, "d": 0.018}, "isotropic_a_MHz": {"HSE06": -10.2, "DD-PBE0": -10.2, "r²SCAN": -11.9, "PBEsol": -10.5, "PBEsol on the mesh": -10.6}, "axial_b_MHz": {"HSE06": 1.05, "DD-PBE0": 1.1, "r²SCAN": 1.48, "PBEsol": 1.48, "PBEsol on the mesh": 1.62}, "principal_values_in_HSE06_MHz": [-11.8, -10.7, -8.09], "axis_of_b_in_HSE06": "0.68 0.36 -0.64", "quadrupole_coupling_eQVzz/h_MHz": {"HSE06": 7.22, "DD-PBE0": 7.11, "r²SCAN": 5.11, "PBEsol": 2.94, "PBEsol on the mesh": 2.88}, "η_in_HSE06": 0.29}, {"nucleus": "⁶⁷Zn", "count": 1, "place_Å": "3.37 2.79 0.02", "from_the_nearest_atom_with_the_most_spin_Å": 5.33, "neighbours": "4 O at 1.94 to 2.00 Å", "spin_on_each_atom": {"HSE06": 0.004, "DD-PBE0": 0.005, "r²SCAN": 0.009, "PBEsol": 0.012, "PBEsol on the mesh": 0.012}, "spin_in_its_sphere_in_HSE06": {"s": -0.005, "p": -0.007, "d": 0.015}, "isotropic_a_MHz": {"HSE06": -9.08, "DD-PBE0": -9.08, "r²SCAN": -8.92, "PBEsol": -6.94, "PBEsol on the mesh": -6.94}, "axial_b_MHz": {"HSE06": -0.83, "DD-PBE0": -0.86, "r²SCAN": -0.88, "PBEsol": -0.84, "PBEsol on the mesh": -0.86}, "principal_values_in_HSE06_MHz": [-10.7, -8.58, -7.92], "axis_of_b_in_HSE06": "-0.45 0.27 0.85", "quadrupole_coupling_eQVzz/h_MHz": {"HSE06": 13.6, "DD-PBE0": 13.5, "r²SCAN": 10.7, "PBEsol": 9.48, "PBEsol on the mesh": 9.67}, "η_in_HSE06": 0.45}, {"nucleus": "⁶⁷Zn", "count": 1, "place_Å": "1.66 1.80 -2.74", "from_the_nearest_atom_with_the_most_spin_Å": 3.97, "neighbours": "4 O at 1.93 to 2.01 Å", "spin_on_each_atom": {"HSE06": 0.007, "DD-PBE0": 0.008, "r²SCAN": 0.013, "PBEsol": 0.016, "PBEsol on the mesh": 0.017}, "spin_in_its_sphere_in_HSE06": {"s": -0.005, "p": -0.006, "d": 0.018}, "isotropic_a_MHz": {"HSE06": -8.94, "DD-PBE0": -8.97, "r²SCAN": -9.03, "PBEsol": -6.81, "PBEsol on the mesh": -7.1}, "axial_b_MHz": {"HSE06": 1.06, "DD-PBE0": 1.11, "r²SCAN": 1.26, "PBEsol": 1.12, "PBEsol on the mesh": 1.2}, "principal_values_in_HSE06_MHz": [-10.3, -9.74, -6.82], "axis_of_b_in_HSE06": "0.00 0.72 0.70", "quadrupole_coupling_eQVzz/h_MHz": {"HSE06": 13.5, "DD-PBE0": 13.3, "r²SCAN": 8.36, "PBEsol": 6.47, "PBEsol on the mesh": 6.91}, "η_in_HSE06": 0.03}, {"nucleus": "⁶⁷Zn", "count": 1, "place_Å": "-0.08 2.76 0.02", "from_the_nearest_atom_with_the_most_spin_Å": 3.92, "neighbours": "4 O at 1.90 to 2.02 Å", "spin_on_each_atom": {"HSE06": 0.005, "DD-PBE0": 0.006, "r²SCAN": 0.011, "PBEsol": 0.015, "PBEsol on the mesh": 0.014}, "spin_in_its_sphere_in_HSE06": {"s": -0.004, "p": -0.006, "d": 0.015}, "isotropic_a_MHz": {"HSE06": -8.52, "DD-PBE0": -8.57, "r²SCAN": -9.01, "PBEsol": -6.8, "PBEsol on the mesh": -6.71}, "axial_b_MHz": {"HSE06": -0.87, "DD-PBE0": -0.92, "r²SCAN": -1.14, "PBEsol": -1.08, "PBEsol on the mesh": -1.04}, "principal_values_in_HSE06_MHz": [-10.3, -7.88, -7.42], "axis_of_b_in_HSE06": "0.47 0.27 0.84", "quadrupole_coupling_eQVzz/h_MHz": {"HSE06": 17.2, "DD-PBE0": 17.1, "r²SCAN": 14.5, "PBEsol": 13.4, "PBEsol on the mesh": 13.5}, "η_in_HSE06": 0.85}], "agreement_between_methods": {"about": "Each is against HSE06. The overlap is 1 − Σ|s − s′|/Σ(|s| + |s′|) over all atoms, and is 1 where their spins are the same. The counts and the mean are over the shells above that have a principal value of 5 MHz or more in HSE06, and the mean is of the changes' sizes, in the principal value whose axis lies nearest to that of HSE06's largest. DD-PBE0 has nearly HSE06's share of exact exchange in this host, so their agreement is little test.", "DD-PBE0": {"overlap_of_the_atoms'_spins": 0.99, "shells_with_the_same_sign_of_a": "7 of 7", "same_strongest_shell": true, "mean_change_in_the_largest_principal_value_percent": 1}, "r²SCAN": {"overlap_of_the_atoms'_spins": 0.78, "shells_with_the_same_sign_of_a": "7 of 7", "same_strongest_shell": true, "mean_change_in_the_largest_principal_value_percent": 12}, "PBEsol": {"overlap_of_the_atoms'_spins": 0.62, "shells_with_the_same_sign_of_a": "7 of 7", "same_strongest_shell": true, "mean_change_in_the_largest_principal_value_percent": 25}}, "host_crystal": {"space_group": "P6_3mc", "primitive_cell_Å": ["3.2354 0.0000 0.0000", "-1.6177 2.8020 0.0000", "0.0000 0.0000 5.2115"], "supercell_matrix": [[2, 4, -1], [1, -3, -1], [-4, -3, -1]], "nearest_image_Å": 12.4}, "run_times": ["a rough start in PBEsol or PBEsol+U, an HSE06 relaxation, and the couplings in HSE06 and then in the three other methods, and in PBEsol on a mesh, in VASP (139 atoms): 4,831 s on 32 vCPUs (Intel Xeon)."]}